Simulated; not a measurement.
{"formula": "LiZrNiAl", "space_group": "F-43m", "property": "Bader charges", "method": {"name": "r²SCAN, with Bader's analysis of the density", "program": "our DFT code", "known_error": "In our tests on over 100 crystals, our DFT code's and VASP's mean charges of an element differed by 0.01 e in the median, and by about 0.3 e at most, in perchlorates, where our DFT code's match a calculation with all the electrons."}, "notes": ["A Bader charge is not an oxidation state: in a salt it's usually smaller, and in an alloy it also counts how the atoms share the space.", "Our own script averages the atoms' charges, and gives any maximum of the density on a bond between two like atoms of a non-metal or metalloid to those atoms.", "The remaining notes are on the crystal's structure and ground state.", "In an intermetallic compound, boride, carbide or silicide of a transition metal, the gap in r²SCAN can be too wide as well as too narrow."], "values": {"mean_charges_e": {"Li": 0.81, "Zr": 1.27, "Ni": -2.34, "Al": 0.26}, "mean_basin_volumes_Å3": {"Li": 3.0, "Zr": 15.6, "Ni": 23.4, "Al": 15.4}}, "structure": {"cell": {"a": 6.128}, "sites": [["Li", "4a", 0, 0, 0], ["Zr", "4c", 0.25, 0.25, 0.25], ["Ni", "4b", 0.5, 0.5, 0.5], ["Al", "4d", 0.75, 0.75, 0.75]], "relaxed_in": "r²SCAN", "starting_structure": "a calculated one from the Alexandria database"}, "ground_state": {"method": "r²SCAN", "program": "our DFT code", "energy_above_hull_meV_per_atom": 0, "magnetic_order": "none"}, "run_times": {"this_property": ["Our DFT code, r²SCAN single point with Bader charges (4 atoms, 9×9×9 k-mesh): 5 s on 4 vCPUs (AMD EPYC)."]}}